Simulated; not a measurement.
{"formula": "CaAgBiS3", "space_group": "P2_1/m", "property": "orbital make-up of the electronic states", "method": {"name": "r²SCAN, with Löwdin's projections of the states", "program": "our DFT code", "known_error": "In our tests on 61 crystals, our DFT code and VASP agreed within 0.05 eV on a centre and 1 point on a share nine times in ten, but another choice of orbitals often changes a share by 10 to 60% of itself, and typically moves a centre by 0.1 eV, or by 0.3 for an early metal's d and 0.7 for a metal's p."}, "notes": ["Our DFT code projects the states on free atoms' orbitals, made orthogonal by Löwdin's method, and our own script averages over energy, so counts and shares are approximate.", "A shell's centre is the mean energy of the middle 80% of its filled states, over all its element's atoms, and its marks are the means around their 10% and 90% points. Its count includes its share of the bonds, so a formally empty shell has one too.", "Energies are from the valence-band top, and states are counted down to −12 eV, or −17 for Bi 6s, Bi 6p and S 3p. A shell may have gaps between its marks, so its centre is a mean and needn't be a level. Weight in a distant band can pull a mark far out, and the centre too.", "The shares of the highest filled and the lowest empty state are means over any states that are degenerate with them. Those within 0.3 eV can differ, since a flatter band nearby can outweigh that state.", "The rest of the states lies in shells that aren't named, such as most elements' outer s, or in no orbital, as between the atoms. Most metals' empty p shells aren't projected on, so their neighbours' counts and shares take in part of that weight.", "The empty d shell of Ca is projected on for the shares, and not for the counts.", "The d shell of Ca is wide enough to take in part of the neighbours' states, so its weight in the filled states can be too high.", "These states are calculated without spin–orbit coupling, which would split Bi 6p.", "The remaining notes are on the crystal's structure and ground state.", "r²SCAN puts Cu's and Ag's filled d levels too high, so such a compound's gap is typically 0.6 to 1.1 eV too narrow, and can close.", "With spin–orbit coupling a gap in r²SCAN is usually too narrow, so it needn't be nearer the real one than the gap without."], "values": {"filled_shells": {"Ag 4d": {"electrons_per_atom": 9.8, "centre_eV": -3.8, "lower_mark_eV": -4.9, "upper_mark_eV": -1.7}, "Bi 6s": {"electrons_per_atom": 2.0, "centre_eV": -10.4, "lower_mark_eV": -13.9, "upper_mark_eV": -3.2}, "Bi 6p": {"electrons_per_atom": 2.2, "centre_eV": null, "lower_mark_eV": null, "upper_mark_eV": -2.4}, "S 3p": {"electrons_per_atom": 5.0, "centre_eV": -2.55, "lower_mark_eV": -4.8, "upper_mark_eV": -0.7}}, "shares_within_0.3_eV_of_the_valence_band_top_percent": {"S 3p": 72, "Ag 4d": 21, "Ca 3d": 4, "the rest": 2}, "shares_within_0.3_eV_of_the_conduction_band_bottom_percent": {"Bi 6p": 56, "S 3p": 16, "Ca 3d": 5, "Ag 4d": 1, "the rest": 22}, "shares_of_the_highest_filled_state_percent": {"S 3p": 73, "Ag 4d": 22, "Ca 3d": 4, "the rest": 1}, "shares_of_the_lowest_empty_state_percent": {"Bi 6p": 57, "S 3p": 12, "Ca 3d": 4, "Ag 4d": 1, "the rest": 26}}, "structure": {"cell": {"a": 8.244, "b": 3.981, "c": 8.778, "beta": 102.09}, "sites": [["Ag", "2e", 0.0972, 0.25, 0.0843], ["Ca", "2e", 0.186, 0.25, 0.7346], ["Bi", "2e", 0.6709, 0.25, 0.6654], ["S", "2e", 0.0979, 0.25, 0.3795], ["S", "2e", 0.5812, 0.25, 0.3478], ["S", "2e", 0.754, 0.25, 0.0151]], "relaxed_in": "r²SCAN", "starting_structure": "a calculated one from the Alexandria database"}, "ground_state": {"method": "r²SCAN", "program": "our DFT code", "energy_above_hull_meV_per_atom": 97, "magnetic_order": "none"}, "notes_on_the_results": {"notes": ["Part of Bi 6p lies far down, among the s bands, which pull its lower mark down to −12.3 eV, and can pull its centre too, which comes out at −4.84 eV, so neither is given as a value."]}, "run_times": {"this_property": ["Our DFT code, r²SCAN single point with density of states, 2 runs (12 atoms, 63 k-points, 686-point k-mesh for the density of states): 24 s each on 16 vCPUs (AMD EPYC).", "Of these, the runs added for the analysis of the shells (methods run: r²SCAN) used 6.4 vCPU-minutes.", "Of these, the runs added for the analysis of the band edges (methods run: r²SCAN) used 6.4 vCPU-minutes.", "A calculation may also rest on runs that weren't added for it."]}}